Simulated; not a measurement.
{"formula": "In3GaN4", "space_group": "Cm", "property": "vacancy", "of": {"defect": "N vacancy", "site": ["N", "2a", 0.4337, 0, 0.0975], "charge": 0}, "method": {"name": "r²SCAN supercell, relaxed in a fixed cell", "program": "dft", "known_error": "In 25 pure metals the vacancy's energy was 0.3 eV from the measured one on average and up to 1.1 eV off, and five vacancies other than O's in compounds with a gap were 0.2 to 1.1 eV too low; no alloy or metallic compound was checked, and of magnetic compounds only two oxides, whose O vacancies were 0.3 and 0.9 eV too high."}, "notes": ["It is in a supercell of 72 atoms that repeats every 10.3 Å.", "In the compound the chemical potential of N is at most its element's, and wherever it is lower, the vacancy costs less by as much.", "This functional tends to spread electrons that may really be localised, with a distortion and a deep level, and no starting structure was made to localise one.", "Only the neutral defect was calculated, though in a crystal with a gap a charged one may cost less.", "An element's sites are numbered in the order in which the structure lists them."], "caution": "Some of these results are doubtful; see the notes after them.", "values": {"formation_energy_with_its_atom_put_in_its_element_eV": 0.41, "the_same_with_no_atom_moved_eV": 0.55, "element_as": "N₂ molecules", "change_of_net_moment_muB": null}, "structure": {"cell": {"a": 12.681, "b": 3.449, "c": 5.992, "beta": 117.93}, "sites": [["In", "2a", 0, 0, 0], ["In", "2a", 0.2441, 0, 0.9068], ["In", "2a", 0.4888, 0, 0.4893], ["Ga", "2a", 0.7457, 0, 0.4176], ["N", "2a", 0.1947, 0, 0.2137], ["N", "2a", 0.4337, 0, 0.0975], ["N", "2a", 0.6827, 0, 0.6624], ["N", "2a", 0.9213, 0, 0.5933]], "relaxed_in": "r²SCAN", "starting_structure": "an ordered model of a disordered alloy, made by putting other elements into a structure from the Materials Project or the Crystallography Open Database and relaxing it with the learned potential PET-OMat"}, "ground_state": {"method": "r²SCAN", "program": "dft", "energy_above_hull_meV_per_atom": 47, "magnetic_order": "none"}, "notes_on_the_results": {"notes": ["Of the sites that DFT relaxed, the cheapest is N2.", "Relaxing moves the nearest atoms: 4 In by 0.10 Å inwards on average.", "It has no moment in this cell, where both spins share an odd number of electrons equally, though a lone vacancy would have at least one unpaired. The crystal's gap in r²SCAN is 0.33 eV, and the vacancy leaves 1.0 electrons in the conduction band or near it. Electrons or holes crowd the band of so small a cell, and an estimate of that, 1.07 eV, has been taken off the energy. Even so, the vacancy's energy can lie 0.5 eV from a lone one's.", "A learned potential (PET-OMat) gave DFT its first guesses, and found no other low minimum by pushing the atoms around this vacancy. Also relaxed: N4, 0.21 eV higher (its largest move is Ga's 0.46 Å and its highest filled level lies about 1.5 eV above the valence band); N3, 0.39 eV higher (its largest move is Ga's 0.37 Å and its highest filled level lies about 1.4 eV above the valence band); N1, 0.43 eV higher (its largest move is Ga's 0.36 Å and its highest filled level lies about 1.4 eV above the valence band).", "The remaining notes are on the crystal's structure and ground state.", "Another structure of this formula, one from the Materials Project in space group P6_3mc, lies 26 meV per atom below the crystal.", "In r²SCAN, a gap as narrow as this crystal's is often half the real one, or less."]}, "run_times": {"this_property": ["The learned potential PET-OMat, relaxations of a supercell with a vacancy (71 atoms, 4 defect positions): 85 s on 16 vCPUs (AMD EPYC).", "r²SCAN relaxation in a fixed cell, 8 runs (16 k-points): from 28 s (71 atoms, 4 steps) to 59 s (71 atoms, 7 steps) on 16 vCPUs (AMD EPYC), summing to 5.8 min.", "r²SCAN single point, 19 runs (71 atoms): from 28 s (16 k-points) to 70 s (16 k-points, spin-polarised) on 16 vCPUs (AMD EPYC), summing to 17 min.", "r²SCAN single point, 2 runs (8 atoms): 9 s (144 k-points) and 16 s (432 k-points) on 4 vCPUs (AMD EPYC).", "Together these used 6.4 vCPU-hours.", "Its runs, timed or not, include those on the perfect crystal, but not any shared ones behind its element's energy."]}}